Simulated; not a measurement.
{"formula": "Mn2HfSnO6", "space_group": "R3", "property": "effective masses", "method": {"name": "r²SCAN+U without spin–orbit coupling or phonons, as the bare bands' conductivity masses, averaged over each edge's carriers at 300 K", "program": "The DFT code and BoltzTraP2 26.3.1"}, "notes": ["A carrier's mass is the harmonic mean over directions.", "The distance to the next band is the least at one k-point, among the states within 0.1 eV of the edge.", "A density-of-states mass is that of one band with both spins which would hold as many carriers.", "The moments are held in their order, which a real crystal may have lost at 300 K. Another order, even of nearly the same energy, can halve or double a heavy mass.", "These masses can depend strongly on the U, and with the same U two codes differed by a quarter in one of our tests. Real carriers in such a crystal may hop as small polarons, which are left out.", "Coordinates of k are in the reciprocal axes of the conventional cell.", "The remaining notes are on the crystal's structure and ground state.", "In our tests on oxides of divalent Mn or Ni, the gap in r²SCAN with a U was mostly too narrow, by up to 1.8 eV.", "r²SCAN+U can choose the wrong magnetic order, or give one to a crystal that really has none."], "caution": "Some of these results are doubtful; see the notes after them.", "values": {"electron_mass_mₑ": 0.37, "electron_masses_by_direction_mₑ": {"in the ab plane": 0.35, "along c": 0.41}, "electron_density_of_states_mass_mₑ": 0.23, "effective_density_of_conduction_states_at_300_K_per_cm3": 2.7e+18, "conduction_bottom_at": "Γ", "distance_to_the_next_conduction_band_of_its_spin_eV": 1.89, "distance_to_the_conduction_bottom_of_the_other_spin_eV": 0.17, "hole_mass_mₑ": 6.2, "hole_masses_by_direction_mₑ": {"in the ab plane": 8.8, "along c": 3.9}, "hole_density_of_states_mass_mₑ": 6.7, "effective_density_of_valence_states_at_300_K_per_cm3": 4.4e+20, "valence_top_at": "near k = (0, 0, 0.33)", "distance_to_the_next_valence_band_of_its_spin_eV": 0.0, "distance_to_the_valence_top_of_the_other_spin_eV": 0.03}, "structure": {"cell": {"a": 5.393, "c": 14.23}, "sites": [["Mn", "3a", 0, 0, 0], ["Mn", "3a", 0, 0, 0.4967], ["Hf", "3a", 0, 0, 0.2174], ["Sn", "3a", 0, 0, 0.7154], ["O", "9b", 0.0494, 0.6961, 0.2873], ["O", "9b", 0.0486, 0.3509, 0.7862]], "relaxed_in": "r²SCAN+U (U = 1.7 eV on Mn)", "starting_structure": "a calculated one from the Alexandria database"}, "ground_state": {"method": "r²SCAN+U", "program": "dft", "energy_above_hull_meV_per_atom": 21, "magnetic_order": "ferrimagnetic"}, "notes_on_the_results": {"notes": ["The remaining notes are on the crystal's structure and ground state.", "Its opposed Mn moments are equal, as in an antiferromagnet, and it counts as ferrimagnetic only because no symmetry relates their sites."], "on_the_method": {"known_error": "We have no test on magnets or on bands as narrow as its holes', whose masses depend strongly on the functional and the U, and whose real carriers often hop as small polarons."}}, "run_times": {"this_property": ["r²SCAN+U single point with band energies, 6 runs (10 atoms, 7×7×7 k-mesh, spin-polarised): from 14 s (bands at 28 k-points) to 33 s (bands at 286 k-points) on 16 vCPUs (AMD EPYC), summing to 2.3 min.", "BoltzTraP2, band interpolation and Boltzmann transport (10 atoms, 6 bands, 483 irreducible k-points): 57 s on 4 vCPUs (AMD EPYC).", "Together these used 41 vCPU-minutes."]}}